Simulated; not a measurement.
{"series": "P on B's site in different crystals, at a charge of +2, as a scatterer of heat", "what_changes": "the host, in order of its own conductivity", "about": "These values are gathered from the members' own records, and the series may have further members that aren't given here. A pair of members is compared in the methods that have both. The methods disagree on it if two put it in opposite orders, each by more than any stated margin, and it's otherwise too close to tell if one is within that margin. Signs are counted likewise. A percentage is null where the mean size is within the margin. Agreement between methods doesn't show that they're right.", "quantities": [{"quantity": "the thermal resistivity that 1e20 defects per cm³ add at 300 K, in m K/kW", "methods_and_checks": ["Each value is from VASP's force constants in that method, our T-matrix for one defect, and phono3py's Boltzmann equation, with our own sum over the three lowest branches. HSE06 and PBEsol take part of their force constants from r²SCAN, so the three aren't independent. Scattering by free carriers is left out, and for dopants that give them the measured added resistivity is typically four times r²SCAN's. For other impurities r²SCAN's is typically off by a factor of 1.6, either way. Both missed our pass mark of 1.5. Defects nearly always lower the conductivity, so the tally of signs says little here."], "members": [{"member": "cubic BN", "r²SCAN": 0.869, "HSE06": 0.792, "PBEsol": 0.837}, {"member": "BAs", "r²SCAN": 2.88, "HSE06": 2.73, "PBEsol": 3.0}], "agreement": {"all methods": {"on_each_member's_sign": {"agree": 2, "disagree": 0}, "on_each_pair's_order": {"agree": 1, "disagree": 0}}, "HSE06 against r²SCAN": {"on_each_member's_sign": {"agree": 2, "disagree": 0}, "on_each_pair's_order": {"agree": 1, "disagree": 0}, "mean_difference": -0.113, "mean_absolute_difference_as_percent_of_the_mean_size": 6.1, "mean_absolute_difference_in_changes_between_members_as_percent_of_their_mean_size": 3.6}, "PBEsol against r²SCAN": {"on_each_member's_sign": {"agree": 2, "disagree": 0}, "on_each_pair's_order": {"agree": 1, "disagree": 0}, "mean_difference": 0.044, "mean_absolute_difference_as_percent_of_the_mean_size": 4.1, "mean_absolute_difference_in_changes_between_members_as_percent_of_their_mean_size": 7.6}}}, {"quantity": "the fall in the conductivity, as a mean over directions, at 300 K with 1e20 defects per cm³, in per cent", "methods_and_checks": ["Each value is from VASP's force constants in that method, our T-matrix for one defect, and phono3py's Boltzmann equation, with our own sum over the three lowest branches. HSE06 and PBEsol take part of their force constants from r²SCAN, so the three aren't independent. Scattering by free carriers is left out, and for dopants that give them the measured added resistivity is typically four times r²SCAN's. For other impurities r²SCAN's is typically off by a factor of 1.6, either way. Both missed our pass mark of 1.5. Defects nearly always lower the conductivity, so the tally of signs says little here."], "members": [{"member": "cubic BN", "r²SCAN": 40.7, "HSE06": 41.0, "PBEsol": 41.4}, {"member": "BAs", "r²SCAN": 80.6, "HSE06": 81.5, "PBEsol": 78.9}], "agreement": {"margin": 1.0, "all methods": {"on_each_member's_sign": {"agree": 2, "disagree": 0}, "on_each_pair's_order": {"agree": 1, "disagree": 0}}, "HSE06 against r²SCAN": {"on_each_member's_sign": {"agree": 2, "disagree": 0}, "on_each_pair's_order": {"agree": 1, "disagree": 0}, "mean_difference": 0.6, "mean_absolute_difference_as_percent_of_the_mean_size": 1.0, "mean_absolute_difference_in_changes_between_members_as_percent_of_their_mean_size": 1.5}, "PBEsol against r²SCAN": {"on_each_member's_sign": {"agree": 2, "disagree": 0}, "on_each_pair's_order": {"agree": 1, "disagree": 0}, "mean_difference": -0.5, "mean_absolute_difference_as_percent_of_the_mean_size": 2.0, "mean_absolute_difference_in_changes_between_members_as_percent_of_their_mean_size": 6.0}}}, {"quantity": "the guest's mean stiffness against being moved alone, as a change in per cent from that of the atom that it replaces", "methods_and_checks": ["Each value is from VASP's force constants in that method, our T-matrix for one defect, and phono3py's Boltzmann equation, with our own sum over the three lowest branches. HSE06 and PBEsol take part of their force constants from r²SCAN, so the three aren't independent. Scattering by free carriers is left out, and for dopants that give them the measured added resistivity is typically four times r²SCAN's. For other impurities r²SCAN's is typically off by a factor of 1.6, either way. Both missed our pass mark of 1.5."], "members": [{"member": "cubic BN", "r²SCAN": 72.0, "HSE06": 67.0, "PBEsol": 64.0}, {"member": "BAs", "r²SCAN": 5.0, "HSE06": 5.0, "PBEsol": 1.0}], "agreement": {"margin": 2.0, "all methods": {"on_each_member's_sign": {"agree": 1, "disagree": 0, "too_close_to_tell": 1}, "on_each_pair's_order": {"agree": 1, "disagree": 0}}, "HSE06 against r²SCAN": {"on_each_member's_sign": {"agree": 2, "disagree": 0}, "on_each_pair's_order": {"agree": 1, "disagree": 0}, "mean_difference": -2.5, "mean_absolute_difference_as_percent_of_the_mean_size": 6.5, "mean_absolute_difference_in_changes_between_members_as_percent_of_their_mean_size": 7.5}, "PBEsol against r²SCAN": {"on_each_member's_sign": {"agree": 1, "disagree": 0, "too_close_to_tell": 1}, "on_each_pair's_order": {"agree": 1, "disagree": 0}, "mean_difference": -6.0, "mean_absolute_difference_as_percent_of_the_mean_size": 15.6, "mean_absolute_difference_in_changes_between_members_as_percent_of_their_mean_size": 6.0}}}]}